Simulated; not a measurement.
{"formula": "Th5Bi3", "space_group": "P6_3/mcm", "property": "Bader charges", "method": {"name": "r²SCAN+rVV10, with Bader's analysis of the density", "program": "our DFT code", "known_error": "In our tests on over 100 crystals, our DFT code's and VASP's mean charges of an element differed by 0.01 e in the median, and by about 0.3 e at most, in perchlorates, where our DFT code's match a calculation with all the electrons."}, "notes": ["Sites are numbered by element in the order of the structure's list, and are given only where an element's atoms differ by 0.05 e or more.", "A Bader charge is not an oxidation state: in a salt it's usually smaller, and in an alloy it also counts how the atoms share the space.", "Our own script averages the atoms' charges, and gives any maximum of the density on a bond between two like atoms of a non-metal or metalloid to those atoms.", "Electrons between the atoms, as in an electride, count as an atom's unless the density has a maximum there.", "The values leave out spin–orbit coupling."], "caution": "The crystal's structure or ground state is in some doubt; see the notes after the results.", "values": {"mean_charges_e": {"Th": 0.93, "Bi": -1.54}, "charges_of_unlike_sites_e": {"Th1": 0.81, "Th2": 1.0}, "mean_basin_volumes_Å3": {"Th": 30.1, "Bi": 34.5}}, "structure": {"cell": {"a": 9.525, "c": 6.468}, "sites": [["Th", "4d", "1/3", "2/3", 0], ["Th", "6g", 0.2555, 0, 0.25], ["Bi", "6g", 0.6138, 0, 0.25]], "relaxed_in": "r²SCAN+rVV10", "starting_structure": "a calculated one from the Materials Project"}, "ground_state": {"method": "r²SCAN+rVV10", "program": "our DFT code", "energy_above_hull_meV_per_atom": 78, "magnetic_order": "ferromagnetic", "kind_of_order_is_decided_in_this_method": false}, "notes_on_the_results": {"notes": ["The remaining notes are on the crystal's structure and ground state.", "The magnetic order is undecided, since the lowest states are too close to rank with confidence. DFT often gives a metal weak moments that the real one lacks, so this one's may not be real.", "Spin–orbit coupling takes the ground state's largest spin moment from 0.12 to 0.07 μB."]}, "run_times": {"this_property": ["Our DFT code, r²SCAN+rVV10 single point with Bader charges (16 atoms, 216 k-points, spin-polarised): 1.9 min on 16 vCPUs (AMD EPYC)."]}}